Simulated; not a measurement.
{"formula": "Cu2Al2Se3S", "space_group": "C2", "property": "point defect", "of": {"defect": "F on S's site"}, "method": {"name": "r²SCAN supercell at one k-point, searched from several starting structures in PBEsol, corrected for its size, and set against HSE06's band edges", "program": "VASP 6.6.1, with our DFT code for the band edges and the permittivity, and pydefect 0.10.1 for the correction", "known_error": "Twenty donors' levels were 0.15 eV from measured ones on average, but the seven deeper than 0.1 eV were 0.4 off and the worst 1.4; formation energies were 0.5 eV off for Schottky and Frenkel pairs, nearly all in halides, and a like calculation of neutral oxygen vacancies was 0.8 eV off."}, "notes": ["Charges from +1 to −3 were calculated, in a supercell of 48 atoms whose images lie 10.3 Å apart. There, at one mean-value k-point, away from Γ, VASP relaxed 17 defect structures with PBEsol, and then, with r²SCAN, the best at each charge that the defect held. A relaxation stops, often at its first step in the second functional, once it is predicted to gain under 4 meV more in the first or 8 meV in the second, and that gain is counted. One that runs out of steps may have up to 50 meV left. The size correction (after Kumagai and Oba) uses a static permittivity of 8.5 to 8.9 by axis.", "F₂ is taken as no richer than at 1000 K and 1 bar, and all else is at 0 K.", "The remaining notes are on the crystal's structure and ground state.", "r²SCAN puts Cu's and Ag's filled d levels too high, so such a compound's gap is typically 0.6 to 1.1 eV too narrow, and can close."], "caution": "Some of these results are doubtful; see the notes after them.", "structure": {"cell": {"a": 12.183, "b": 5.52, "c": 5.516, "beta": 116.53}, "sites": [["Cu", "4c", 0.1179, 0, 0.8519], ["Al", "4c", 0.1227, 0.4793, 0.3787], ["Se", "2a", 0, 0.7332, 0], ["Se", "4c", 0.2502, 0.7341, 0.7502], ["S", "2b", 0, 0.2471, 0.5]], "relaxed_in": "r²SCAN", "starting_structure": "a calculated one from the Open Quantum Materials Database"}, "values": {"host_band_gap_eV": 2.46, "stable_charges": [1, -1], "further_charges_may_be_stable": true, "transition_levels": [{"charges": "+1/-1", "above_valence_band_eV": 1.86, "below_conduction_band_eV": 0.6}], "formation_energy_with_fermi_level_at_valence_band_top_eV": {"+1": 0.9, "-1": 4.63, "-3": 10.43}, "formation_energy_with_fermi_level_in_mid_gap_eV": 2.13, "growth_for_these_energies": {"favours_the_defect": "most", "chemical_potentials_from_elements_at_0_K_eV": {"F": -4.82, "S": -1.43}, "in_equilibrium_with": ["elemental Cu", "solid CuAlSe₂ from the Materials Project", "solid AlF₃ from the Materials Project", "solid CuAl₅Se₈ (structure by analogy)"]}}, "ground_state": {"method": "r²SCAN", "program": "our DFT code", "energy_above_hull_meV_per_atom": 4, "magnetic_order": "none"}, "notes_on_the_results": {"notes": ["Aligned by the mean electrostatic potential, HSE06's valence-band top lies 0.73 eV below r²SCAN's, and its conduction-band bottom 0.05 eV above r²SCAN's, whose gap is 1.68 eV with the supercell's settings. Unless it is said below, a deep level stays put while those edges move, so its depth changes by that edge's shift.", "The level (+1/−1) takes more than one electron at once, but there the charge 0 lies 0.07 eV higher with its electron self-trapped (and its self-interaction taken out), so near that a negative U isn't shown.", "At a charge of +1, it has 2 Al at 1.86 Å, where S had 2 Cu at 2.28 Å and 2 Al at 2.28 Å (of which 2 Cu are now 3.66 to 3.70 Å away), and lies 0.9 Å off the site, and 2 Cu atoms have moved 0.8 Å away from the defect's site. At a charge of −1, it has 2 Al at 1.89 Å, where S had 2 Cu at 2.28 Å and 2 Al at 2.28 Å (of which 2 Cu are now 2.86 to 2.93 Å away), and lies 1.2 Å off the site, and 2 Cu atoms have moved 0.7 to 0.8 Å off their sites.", "These energies put the crystal 4 meV per atom above its competing phases of other formulas, which is within the functional's error, so it is taken as level with them, which narrows the chemical potentials' range or fixes them.", "The following capture's numbers are only for information, and aren't settled, since one of its two states is never stable. At a charge of 0 the defect can capture a hole from the valence-band top, which frees 1.94 eV. The atoms then move, by 7.5 amu^½ Å in mass-weighted distance, and give 0.93 eV to phonons, so the emission peaks at 1.01 eV. Of that relaxation, 0.07 eV is the correction for the cell's size, mostly for the ions' polarisation beyond it. The motion and its forces are only those within the cell. By the forces that set off that motion, the phonons' mean energy is 25 meV, and so the Huang–Rhys factor is 37. That makes the band 0.36 eV wide at half its height in the cold, and 0.53 eV at 300 K. The two states' parabolas cross 0.28 eV up, which is the classical barrier to capture without light. Any error in HSE06's gap passes into these energies. This capture is at the level (+1/0), 1.94 eV above the valence-band top and 0.52 eV below the conduction-band bottom. That isn't among the levels above, since the state at a charge of 0 misses being stable by 0.07 eV where it comes nearest. In that state the electron traps itself. 22% of its orbital is on one Al, with 14% on one Se and 14% in all on two Cu nearby. The Al's bond to F, of 1.86 Å, lengthens by 0.13 Å, and its 3 bonds to Se, of 2.37 to 2.40 Å, lengthen by between 0.10 and 0.16 Å. The Al moves 0.42 Å relative to those neighbours.", "With the Fermi level at the valence-band top, the formation energy is 2.84 eV at a charge of 0. By these runs that charge is never stable.", "The size correction reaches 1.9 eV, so the energy at a charge of −3 is less sure. Only the nearest neighbours are listed, so longer bonds may be left out. HSE06 often makes so wide a gap too narrow, by a few tenths of an eV or, in the widest, by over 2 eV, so levels may lie further from one edge or both than is given, and one just inside the true gap may be missed. The edges' error also passes into the formation energies of charged states, and of those with a shallow or localised carrier."]}, "run_times": {"this_property": ["Our DFT code, r²SCAN single point (8 atoms, 60 k-points): 9 s on 4 vCPUs (Intel Xeon).", "Our DFT code, HSE06 single point with band energies (8 atoms, 60 k-points, bands at 2 k-points): 64 s on 16 vCPUs (AMD EPYC).", "Our DFT code, r²SCAN single point with band energies (8 atoms, 135 k-points, bands at 4 k-points): 18 s on 4 vCPUs (Intel Xeon 6975P-C).", "Our DFT code, r²SCAN DFPT Γ-point phonons, permittivity and Born charges with their ground state (8 atoms, 96 k-points, further k-points of its own for the field's response): 1.9 min on 4 vCPUs (AMD EPYC 9R45).", "pydefect, finite-size charge corrections, 21 runs: 2 s each on 4 vCPUs (AMD EPYC), summing to 42 s.", "Its runs, timed or not, include those on the perfect crystal, and any on an element, but not those behind its hull of competing phases."]}}